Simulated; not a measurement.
{"formula": "YCuSe2", "space_group": "P-42_1m", "property": "band gap", "method": {"name": "HSE06, without phonons or spin–orbit coupling, but for the values that name the coupling", "program": "dft", "known_error": "In our tests on 80 compounds of Cu or Ag, HSE06 missed the measured gap by 0.35 eV on average, and was usually too narrow."}, "caution": "The crystal's structure or ground state is in some doubt; see the notes after the results.", "structure": {"cell": {"a": 6.518, "c": 4.385}, "sites": [["Y", "2c", 0, 0.5, 0.2544], ["Cu", "2a", 0, 0, 0], ["Se", "4e", 0.1998, 0.6998, 0.7613]], "relaxed_in": "r²SCAN", "starting_structure": "a calculated one from the Alexandria database"}, "values": {"band_gap_eV": 2.01, "gap_type": "direct", "valence_top_at": "Γ", "conduction_bottom_at": "Γ", "least_direct_gap_eV": 2.01, "band_gap_with_spin_orbit_eV": 2.01}, "ground_state": {"method": "r²SCAN", "program": "dft", "energy_above_hull_meV_per_atom": 57, "band_gap_eV": 1.28, "magnetic_order": "none"}, "notes_on_the_results": {"notes": ["Spin–orbit coupling doesn't change the gap in r²SCAN on this structure, and so is taken not to change HSE06's.", "The remaining notes are on the crystal's structure and ground state.", "Another structure of this formula, one built by analogy with a form of CuScSe₂, in space group C2/m, lies 54 meV per atom below the crystal."]}, "run_times": {"this_property": ["HSE06 single point with band energies (8 atoms, 108 k-points, bands at 5 k-points): 40 s on 16 vCPUs (Intel Xeon).", "r²SCAN+SOC single point with band energies (8 atoms, 48 k-points, with a search for the band edges over many further k-points): 30 s on 16 vCPUs (Intel Xeon).", "Together these used 19 vCPU-minutes.", "Of these, the runs added for a study of the band edges with spin–orbit coupling (methods run: r²SCAN+SOC) used 8.0 vCPU-minutes.", "A calculation may also rest on runs that weren't added for it."]}}